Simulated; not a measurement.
{"material": "amorphous Al₂Sr₂O₅ on SiGe", "family": "amorphous insulators on silicon, germanium and other cubic channels", "design": {"channel": "SiGe", "host": "Sr", "guest": "Al", "share": 0.5, "nitrogen": 0}, "what": "one cell of amorphous Al₂Sr₂O₅", "formula": "Al24Sr24O60", "method": "Quenched from the melt with the learned potential PET-MAD, which also gave the vibrations, and relaxed with its cell in r²SCAN (our DFT code). The gap with vibrations is from one snapshot, so its difference from the gap at rest is noisy. A gap is at Γ. It passes over one filled level for every 20 anions, and up to as many empty ones that are spread over fewer than ten atoms. Our DFT code is version 0.2.0, and VASP is version 6.6.1, in our patched build r10. PET-MAD gives forces in two ways, as the gradient of its energy and by a quicker direct prediction, which needn't agree with it. This cell was quenched with the gradient, and the glasses in the method's own check against measurements with the direct forces. The optical permittivity is from r²SCAN in VASP.", "check_against_measurements": {"summary": "This method failed its check, against internal photoemission from one group on 12 channels and photoemission from seven groups on silicon. Between channels, a change in the insulator's conduction edge over the channel's valence edge was 0.68 eV off (root mean square), where 0.5 was allowed and predicting no change gives 0.70. A change of insulator was 0.69 eV off for electrons, against 0.64, and 0.87 for holes, against 0.92. Without silica, both were about twice as far off as predicting no change. Against internal photoemission, the conduction edges of insulators other than silica lay 0.5 eV too low on silicon, on average, and 0.5 eV too high on germanium. Barriers for holes were 0.7 eV too high on average, and Al₂O₃'s and HfO₂'s on silicon 0.9 to 2.3 eV too high. Nine of the alloy channels weren't compared, SiGe among them. The channel's gap, which the barrier for electrons subtracts, is unchecked, as are the density, the permittivity and the bonds.", "properties": {}}, "caveats": ["By our own rule, a cell is partly crystallised if its cations' strongest Bragg peak is over half a perfect crystal's. Glassy ones have 0.15 to 0.4 of it, and some lie between.", "The hybrid's gaps of these glasses can miss those of real films by about 2 eV either way. Silica's is 9.9 eV against a measured 8.9 (Afanas'ev and Stesmans, 2000)."], "quench_ps": 13.8, "partly_crystallised": false, "density_g_cm3": 3.547, "optical_permittivity_zz": 2.768, "gap_ev": {"r2scan": 3.625, "hse06": 4.609, "dielectric_dependent_pbe0": 6.362, "dielectric_dependent_pbe0_with_vibrations": 6.144}, "cations": {"Al": {"anions_around": 4.0, "median_bond_angstrom": 1.766}, "Sr": {"anions_around": 5.75, "median_bond_angstrom": 2.561}}, "largest_force_left_ev_angstrom": 0.044, "structure_from_learned_potential": {"lattice_angstrom": [[12.006, 0.0, 0.0], [0.0, 12.006, 0.0], [0.0, 0.0, 12.006]], "sites_fractional": [["O", 0.1766, 0.6708, 0.8326], ["O", 0.787, 0.2848, 0.4544], ["O", 0.2292, 0.5635, 0.2652], ["Sr", 0.8863, 0.8422, 0.9212], ["O", 0.8222, 0.3922, 0.8306], ["O", 0.4595, 0.1188, 0.8924], ["Sr", 0.3471, 0.3875, 0.5337], ["Sr", 0.871, 0.591, 0.7938], ["Al", 0.2734, 0.93, 0.5993], ["O", 0.7133, 0.0331, 0.3118], ["Al", 0.7712, 0.4011, 0.9667], ["O", 0.5354, 0.5378, 0.8181], ["O", 0.1741, 0.8436, 0.6556], ["Sr", 0.2025, 0.4648, 0.072], ["Sr", 0.7559, 0.3369, 0.6437], ["O", 0.6608, 0.3132, 0.0069], ["Al", 0.6384, 0.8301, 0.762], ["Sr", 0.0719, 0.3412, 0.3455], ["O", 0.7344, 0.8978, 0.6759], ["O", 0.6675, 0.3806, 0.2813], ["Al", 0.3733, 0.1244, 0.6209], ["Al", 0.4645, 0.0414, 0.2175], ["Al", 0.3729, 0.5651, 0.3161], ["Sr", 0.6707, 0.145, 0.8846], ["O", 0.7476, 0.7704, 0.237], ["O", 0.7162, 0.1471, 0.6939], ["Al", 0.2599, 0.6963, 0.1995], ["O", 0.5187, 0.7778, 0.6947], ["O", 0.326, 0.8579, 0.4857], ["O", 0.9627, 0.7629, 0.7361], ["Al", 0.6232, 0.6169, 0.9065], ["O", 0.2932, 0.5468, 0.6721], ["O", 0.2573, 0.2663, 0.4034], ["O", 0.0645, 0.1406, 0.4029], ["Sr", 0.8858, 0.8319, 0.5551], ["O", 0.0652, 0.1336, 0.8687], ["Al", 0.9431, 0.2897, 0.1165], ["O", 0.0028, 0.306, 0.6468], ["O", 0.2207, 0.69, 0.0594], ["Al", 0.9142, 0.5418, 0.4533], ["O", 0.2158, 0.8135, 0.2737], ["O", 0.5321, 0.6747, 0.0041], ["O", 0.3764, 0.3794, 0.0567], ["Sr", 0.5053, 0.5896, 0.6215], ["Al", 0.2069, 0.1308, 0.4223], ["Al", 0.7322, 0.6995, 0.3714], ["Al", 0.8026, 0.3526, 0.3288], ["O", 0.5078, 0.1702, 0.2616], ["O", 0.2511, 0.0308, 0.3285], ["O", 0.8924, 0.4678, 0.329], ["Sr", 0.5448, 0.4639, 0.1049], ["O", 0.5581, 0.4031, 0.5094], ["Al", 0.7995, 0.0284, 0.7058], ["Sr", 0.0199, 0.3351, 0.8608], ["O", 0.9817, 0.6703, 0.9964], ["O", 0.3493, 0.0703, 0.1171], ["Sr", 0.3995, 0.3477, 0.8596], ["Sr", 0.067, 0.1259, 0.6647], ["O", 0.4498, 0.919, 0.2951], ["O", 0.3791, 0.9221, 0.9299], ["Sr", 0.1881, 0.014, 0.9746], ["Sr", 0.5386, 0.9018, 0.5172], ["Al", 0.7709, 0.9007, 0.3208], ["Al", 0.3127, 0.9003, 0.3441], ["O", 0.4756, 0.0893, 0.5296], ["O", 0.9953, 0.9905, 0.0488], ["O", 0.7072, 0.7224, 0.8384], ["O", 0.357, 0.251, 0.6819], ["O", 0.8668, 0.6721, 0.4222], ["Sr", 0.343, 0.2652, 0.2144], ["O", 0.7234, 0.5425, 0.9872], ["Al", 0.1003, 0.7874, 0.7654], ["Sr", 0.8652, 0.5918, 0.1426], ["O", 0.0527, 0.5129, 0.7334], ["O", 0.8734, 0.2562, 0.2424], ["Sr", 0.5958, 0.204, 0.4365], ["O", 0.4045, 0.6763, 0.2243], ["O", 0.7042, 0.8278, 0.4365], ["O", 0.1035, 0.8498, 0.8994], ["Sr", 0.8754, 0.1094, 0.4305], ["Sr", 0.3886, 0.7152, 0.8741], ["O", 0.2108, 0.4326, 0.8763], ["O", 0.5548, 0.0055, 0.0992], ["Al", 0.1148, 0.7163, 0.9654], ["O", 0.892, 0.4138, 0.0558], ["Sr", 0.0623, 0.9735, 0.2487], ["O", 0.6342, 0.5957, 0.3792], ["O", 0.3751, 0.586, 0.4583], ["O", 0.8688, 0.5024, 0.5893], ["O", 0.368, 0.9905, 0.6999], ["O", 0.5898, 0.946, 0.8379], ["Al", 0.1912, 0.5326, 0.7742], ["Al", 0.9489, 0.0872, 0.9475], ["Sr", 0.6924, 0.1729, 0.1644], ["Al", 0.4535, 0.9867, 0.8174], ["O", 0.0575, 0.5058, 0.4892], ["Al", 0.5811, 0.4595, 0.3756], ["O", 0.8477, 0.0292, 0.852], ["Sr", 0.2088, 0.6635, 0.51], ["O", 0.2389, 0.072, 0.5598], ["O", 0.8852, 0.1985, 0.0151], ["O", 0.9106, 0.9183, 0.3563], ["Sr", 0.5541, 0.7946, 0.1588], ["Al", 0.4414, 0.0327, 0.0114], ["O", 0.0863, 0.3099, 0.1421], ["Al", 0.0054, 0.4449, 0.6158], ["O", 0.9107, 0.0256, 0.6122], ["O", 0.4547, 0.4467, 0.2955]]}, "structure_after_r2scan": {"lattice_angstrom": [[12.183, -0.4, -0.355], [-0.4, 12.189, 0.297], [-0.355, 0.297, 11.728]], "sites_fractional": [["O", 0.1673, 0.6493, 0.8269], ["O", 0.7685, 0.2972, 0.4557], ["O", 0.2439, 0.5795, 0.2939], ["Sr", 0.9034, 0.8474, 0.8948], ["O", 0.8171, 0.3855, 0.8256], ["O", 0.4598, 0.098, 0.8796], ["Sr", 0.3699, 0.387, 0.5662], ["Sr", 0.8694, 0.5863, 0.7863], ["Al", 0.2646, 0.9161, 0.5969], ["O", 0.6512, 0.0268, 0.3368], ["Al", 0.7622, 0.3915, 0.9575], ["O", 0.5835, 0.5463, 0.7618], ["O", 0.1746, 0.8095, 0.6365], ["Sr", 0.2278, 0.4692, 0.0926], ["Sr", 0.7318, 0.3526, 0.6392], ["O", 0.6596, 0.2922, 0.9921], ["Al", 0.6495, 0.8329, 0.7637], ["Sr", 0.0916, 0.3612, 0.3774], ["O", 0.7588, 0.9101, 0.7008], ["O", 0.672, 0.3916, 0.262], ["Al", 0.3611, 0.1083, 0.6478], ["Al", 0.5275, 0.0397, 0.2509], ["Al", 0.3942, 0.5823, 0.3219], ["Sr", 0.6613, 0.1297, 0.8677], ["O", 0.7143, 0.8085, 0.2336], ["O", 0.7383, 0.151, 0.6773], ["Al", 0.2627, 0.7038, 0.2056], ["O", 0.5415, 0.7762, 0.6729], ["O", 0.3183, 0.8659, 0.4778], ["O", 0.9625, 0.752, 0.7182], ["Al", 0.6351, 0.6092, 0.8874], ["O", 0.2726, 0.5274, 0.6759], ["O", 0.2716, 0.2647, 0.4235], ["O", 0.0663, 0.154, 0.4051], ["Sr", 0.8904, 0.8558, 0.5538], ["O", 0.0772, 0.1628, 0.8822], ["Al", 0.9509, 0.2952, 0.1437], ["O", 0.0093, 0.3149, 0.5746], ["O", 0.2025, 0.6804, 0.0702], ["Al", 0.913, 0.569, 0.4412], ["O", 0.2217, 0.8293, 0.2468], ["O", 0.5233, 0.6372, 0.9668], ["O", 0.3654, 0.3523, 0.0639], ["Sr", 0.5879, 0.6182, 0.5659], ["Al", 0.2041, 0.1325, 0.4294], ["Al", 0.7322, 0.7154, 0.3552], ["Al", 0.8024, 0.3672, 0.3318], ["O", 0.5139, 0.1792, 0.2628], ["O", 0.2325, 0.0444, 0.3219], ["O", 0.8916, 0.4848, 0.3235], ["Sr", 0.5362, 0.4423, 0.0827], ["O", 0.5659, 0.403, 0.496], ["Al", 0.8244, 0.0443, 0.7172], ["Sr", 0.0032, 0.3412, 0.8951], ["O", 0.9734, 0.6495, 0.9736], ["O", 0.3187, 0.0957, 0.0682], ["Sr", 0.2923, 0.2449, 0.9093], ["Sr", 0.0983, 0.1628, 0.6752], ["O", 0.4373, 0.9386, 0.3005], ["O", 0.3937, 0.907, 0.9688], ["Sr", 0.2001, 0.9279, 0.0433], ["Sr", 0.5269, 0.9135, 0.5121], ["Al", 0.7371, 0.9179, 0.3338], ["Al", 0.3006, 0.921, 0.3346], ["O", 0.4736, 0.0981, 0.5705], ["O", 0.0104, 0.9712, 0.0432], ["O", 0.7192, 0.7294, 0.849], ["O", 0.3134, 0.2243, 0.7007], ["O", 0.8714, 0.6977, 0.3987], ["Sr", 0.3324, 0.2274, 0.2209], ["O", 0.7213, 0.5264, 0.9776], ["Al", 0.1015, 0.7671, 0.7525], ["Sr", 0.8675, 0.5763, 0.1273], ["O", 0.0348, 0.4841, 0.7379], ["O", 0.8737, 0.2669, 0.2653], ["Sr", 0.5863, 0.2064, 0.4532], ["O", 0.4076, 0.695, 0.2189], ["O", 0.6975, 0.8178, 0.4499], ["O", 0.1091, 0.8281, 0.8872], ["Sr", 0.886, 0.1505, 0.4699], ["Sr", 0.4107, 0.6494, 0.7861], ["O", 0.1914, 0.4222, 0.8959], ["O", 0.5561, 0.0281, 0.1057], ["Al", 0.1098, 0.6928, 0.9554], ["O", 0.8799, 0.3937, 0.0573], ["Sr", 0.0139, 0.0352, 0.242], ["O", 0.6542, 0.5934, 0.3697], ["O", 0.4084, 0.5928, 0.4699], ["O", 0.861, 0.5096, 0.5733], ["O", 0.3556, 0.9618, 0.7141], ["O", 0.5832, 0.924, 0.8437], ["Al", 0.1742, 0.5126, 0.7789], ["Al", 0.9743, 0.0894, 0.9623], ["Sr", 0.6941, 0.1988, 0.1678], ["Al", 0.4471, 0.9581, 0.8369], ["O", 0.0515, 0.54, 0.4896], ["Al", 0.5897, 0.4603, 0.3566], ["O", 0.8577, 0.0499, 0.8685], ["Sr", 0.2265, 0.6558, 0.5017], ["O", 0.2328, 0.056, 0.5642], ["O", 0.9317, 0.1752, 0.0673], ["O", 0.8699, 0.9717, 0.3621], ["Sr", 0.5344, 0.796, 0.0942], ["Al", 0.4336, 0.0441, 0.0201], ["O", 0.0874, 0.3416, 0.1694], ["Al", 0.9939, 0.4502, 0.6005], ["O", 0.9401, 0.038, 0.6378], ["O", 0.4632, 0.4722, 0.2771]]}, "run_times": ["r²SCAN and HSE06 on the channel's crystal in our DFT code (8 atoms): 40 s on 16 vCPUs (AMD EPYC).", "melt and quench of the insulator on the channel with PET-MAD, 10 runs (230 atoms): 912 to 2,206 s each on 16 vCPUs (AMD EPYC).", "r²SCAN relaxation of the stack in our DFT code, 10 runs (230 atoms): 194 to 868 s each on 16 vCPUs (AMD EPYC, Intel Xeon).", "melt, quench and vibrations of the glass with PET-MAD, on its energy's gradient, 6 runs (108 atoms): 2,146 to 4,028 s each on 4 vCPUs (AMD EPYC, Intel Xeon).", "r²SCAN relaxation of the glass in our DFT code, 6 runs (108 atoms): 80 to 471 s each on 16 vCPUs (AMD EPYC, Intel Xeon).", "levels of the glass in our DFT code, once with HSE06 and twice with dielectric-dependent PBE0, 6 runs (108 atoms): 180 to 767 s each on 16 vCPUs (AMD EPYC, Intel Xeon)."]}